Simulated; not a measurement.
{"step": "Al(C2H5)3Cl* + Ta(CH3)3Cl* → Ta(C2H5)(CH3)3Cl* + Al(C2H5)2Cl*", "face": "Al₃Ta(110)", "about": "Part of a network of reactions for the thermal atomic layer deposition of Al3Ta on itself. The slab was cut from the crystal at rev-vdW-DF2's lattice (a = 3.846, c = 8.550 Å), and is 8.1 Å thick, with its lowest 57% of atoms held and Al outermost. In rev-vdW-DF2 it had the lowest surface energy of 23 endings of 9 low-index faces that aren't polar, each in its smallest cell, at chemical potentials midway between those of the film's equilibria with its two neighbouring solids. In rev-vdW-DF2's tests of this slab with Cl, CO and an adatom, a finer k-mesh than the energies' moved an energy of adsorption by up to 0.01 eV (0.7%), a wider cell (where the site was the same) by 0.01 eV (0.6%), and more held layers by 0.04 eV (2.3%), where the percentages are of those energies' mean size.", "method": "Plane-wave PAW DFT in our DFT code. rev-vdW-DF2 made the structures and vibrations, from starts that learned potentials proposed, and r²SCAN+rVV10, optB88-vdW and RPBE are single points on those structures. optB88-vdW is close kin to rev-vdW-DF2, so their agreement shows little, and RPBE has no dispersion, so it binds large fragments too weakly. A star marks what is adsorbed. Each fragment is alone in its cell on a clean face, where a film that grows is crowded and rough. Energies are electronic, with no zero-point energy unless they say so. The slab is Al88Ta24, with its lowest 64 atoms held, in a cell of 1.86 nm² by 30 Å, with a dipole correction. Its k-mesh is 2×2 shifted for structures and 3×3 shifted for energies, which are extrapolated from a Gaussian smearing of 0.2 eV. Each energy had a search for lower electronic states. rev-vdW-DF2's also tested for a magnet, and the other methods have spin only where it found one. Wavenumbers are with the slab held still, so by the reduced mass the stretch of a bond to one of its atoms is too low, by up to about half where that atom is much the lighter. Reactants and products are each at their lowest found, and apart, from runs that aren't among those timed here. Atoms count as bonded within 1.22 times the sum of their covalent radii plus 0.1 Å, and hollows of different stacking aren't told apart.", "search": "The learned potential PET-MAD began 36 scans and 80 guesses with the bonds half made, and refined the lowest, which it also tried at 24 other places. Another learned potential climbed from 32 copies of the lowest tops. DFT tried 4 of the lowest paths, and a lower one may exist. Moves between sites and conformers are taken to be faster than the step. One calculator jumped between all these structures, which is the likely cause of any warning on its trajectory's energy.", "known_errors": ["Against 15 barriers of small molecules on Ru, Rh, Ir and NiAl, derived from measurements (three are those of functionals that match molecular beams, one of them RPBE), the mean absolute error was 0.41 eV (46% of the mean size) in rev-vdW-DF2, 0.50 (55%) in r²SCAN+rVV10, 0.35 (39%) in optB88-vdW and 0.16 (18%) in RPBE. On average rev-vdW-DF2 put the 7 from the gas 0.56 eV (77%) too low, the 5 splittings on the surface 0.29 eV (31%) too low and the 3 recombinations 0.28 eV (22%) too high. In rev-vdW-DF2, 29 differences between them of over 0.2 eV (0.87 on average) were 58% off, and 86% had the right sign. So rev-vdW-DF2 missed our pass mark (0.2 eV and 25%, with differences under 50% off and 85% right in sign). RPBE met it. Trends between faces are barely tested. No measured case had a halogen, a precursor or a large ligand, or was on Mo or a silicide.", "In all 26 whole reactions that were checked against tabulated enthalpies (of metal halides, carbonyls and RuO₄), all four methods put the way from the gaseous precursor to the film too far uphill, by a mean 1.6 to 1.9 eV a molecule (47% to 57% of the mean size). Their spread doesn't show this error, and how it's shared among the steps is unknown.", "A random 162 steps were searched again on PET-MAD alone, about three times as hard and from another seed. In rev-vdW-DF2 its top was over 0.1 eV lower (about 14% of a typical barrier) in 24, and that much higher in 11. Only 10 of the lower ones were converged saddles that lead to the products, and those were at most 0.5 eV lower.", "As a test of the program alone, VASP made r²SCAN+rVV10 single points on the same structures for 1099 steps of smaller fragments without spin. Its barriers differed from our DFT code's by a mean 0.004 eV (0.6% of their mean size), and by at most 0.03."], "outcome": "The top is a saddle that was converged on DFT's forces, with a negative curvature along its mode. DFT relaxations from its two sides gave the structures before and after it. Those could stop at 0.05 eV/Å, so either may be a shelf and no true minimum. The Al–C distance is already 2.57 Å in the minimum before this saddle, which is past what counts as a bond. ", "top_above_the_reactants_eV": {"r²SCAN+rVV10": 1.95, "optB88-vdW": 1.91, "RPBE": 2.17}, "reaction_energy_eV": {"rev-vdW-DF2": 0.26, "r²SCAN+rVV10": 0.14, "optB88-vdW": 0.41, "RPBE": 0.87, "range": "0.73 eV, 174% of their mean size (0.27 eV without RPBE)", "signs": "agree"}, "rates": {"about": "By transition-state theory, at kT/h over the highest in free energy of the top and the two sides, with no tunnelling, diffusion or count of equivalent paths. Where two fragments meet, a constant is per site, and is to be multiplied by both coverages. The adsorbate's atoms vibrate harmonically on a rigid slab, with imaginary modes and those under 50 cm⁻¹ raised to that, which understates the entropy of what is loosely bound.", "°C": [200, 300, 400], "forward": {"rev-vdW-DF2_zero_point_change_to_the_top_eV": 0.07, "rev-vdW-DF2_prefactor_over_the_top_at_300_°C_per_s": "2.0e+12", "log10_rate_constant_per_s": {"rev-vdW-DF2": [-8.6, -5.0, -2.4], "r²SCAN+rVV10": [-9.2, -5.5, -2.9], "optB88-vdW": [-8.7, -5.1, -2.5], "RPBE": [-11.5, -7.4, -4.5], "range": [2.9, 2.4, 2.1], "range_without_RPBE": [0.6, 0.5, 0.5]}}, "backward": {"rev-vdW-DF2_zero_point_change_to_the_top_eV": -0.03, "rev-vdW-DF2_prefactor_over_the_top_at_300_°C_per_s": "2.2e+14", "log10_rate_constant_per_s": {"rev-vdW-DF2": [-2.9, 0.2, 2.3], "r²SCAN+rVV10": [-4.8, -1.4, 1.0], "optB88-vdW": [-1.4, 1.4, 3.4], "RPBE": [0.7, 3.1, 4.9], "range": [5.5, 4.5, 3.9], "range_without_RPBE": [3.4, 2.8, 2.4]}}}, "in_rev-vdW-DF2": {"apart": {"Al(C2H5)3Cl*": "C to 1 Al; Cl to 1 Al", "Ta(CH3)3Cl*": "Ta to 4 Al and 1 Ta; C to 1 Al (×3); Cl to 1 Al", "Al(C2H5)2Cl*": "Al to 3 Al and 1 Ta; C to 1 Al; Cl to 1 Al", "Ta(C2H5)(CH3)3Cl*": "Ta to 4 Al and 1 Ta; C to 1 Al (×3); Cl to 1 Al"}, "along_the_path": {"before": {"eV_against_the_top_on_the_structures_mesh": -0.87, "parting_Al1–C12_Å": 2.57, "forming_C9–Ta24_Å": 4.27, "bonded": "C to 1 Al (×4); Ta to 4 Al and 1 Ta; Cl to 1 Al"}, "top": {"eV_against_the_top_on_the_structures_mesh": 0.0, "parting_Al1–C12_Å": 3.04, "forming_C9–Ta24_Å": 2.91, "bonded": "C to 1 Al (×4); Ta to 4 Al and 1 Ta"}, "after": {"eV_against_the_top_on_the_structures_mesh": -0.07, "parting_Al1–C12_Å": 3.21, "forming_C9–Ta24_Å": 2.48, "bonded": "C to 1 Al (×4); Ta to 4 Al and 1 Ta"}}, "at_the_top": {"bonds_to_the_slab_Å": {"C9–Al(s)": [2.19], "Ta24–Ta(s)": [2.7], "Ta24–Al(s)": [2.87, 2.88, 3.01, 3.01], "C25–Al(s)": [2.13], "C29–Al(s)": [2.29], "C33–Al(s)": [2.35]}, "own_bonds_Å": {"Al1–C2": 1.96, "C2–C5": 1.54, "C9–C12": 1.53, "Al1–C16": 1.96, "C16–C19": 1.54, "Al1–Cl23": 2.17, "Ta24–C25": 2.56, "Ta24–C29": 2.37, "Ta24–C33": 2.33, "Ta24–Cl37": 2.47}, "bader_charge_e": -2.09, "bader_charges_e": {"Al1": 2.23, "C2": -0.68, "C5": 0.04, "C9": -0.56, "C12": 0.02, "C16": -0.71, "C19": 0.03, "Cl23": -0.84, "Ta24": 1.13, "C25": -0.68, "C29": -0.61, "C33": -0.6, "Cl37": -0.66}, "work_function_eV": {"clean": 4.01, "with_it": 3.54}, "d_band_centre_of_the_bonded_atoms_when_clean_eV": 0.47, "largest_move_of_a_slab_atom_Å": 0.17, "wavenumbers_cm-1": "86i 28 33 41 43 50 57 63 69 71 78 86 92 94 116 132 136 145 169 174 189 201 212 222 243 246 251 263 280 287 297 304 311 346 360 366 382 404 418 447 465 500 539 553 569 600 606 657 697 711 722 893 912 921 930 934 942 981 988 997 1166 1176 1180 1186 1192 1209 1211 1217 1247 1333 1352 1362 1365 1371 1376 1377 1386 1394 1398 1402 1424 1432 1442 1448 1449 1455 1460 2821 2827 2854 2865 2875 2903 2904 2906 2910 2913 2919 2933 2936 2956 2962 2967 2971 2984 2989 2997 2999 3002 3013 3019", "structure_Å": "Al1 0.00 0.00 4.23; C2 0.22 -0.24 6.16; H3 0.07 0.76 6.62; H4 -0.63 -0.84 6.52; C5 1.55 -0.83 6.64; H6 1.60 -0.90 7.74; H7 1.71 -1.85 6.25; H8 2.41 -0.23 6.31; C9 -0.03 -2.95 2.19; H10 1.06 -3.00 2.03; H11 -0.30 -1.92 1.87; C12 -0.32 -2.97 3.69; H13 -0.28 -3.96 4.17; H14 0.45 -2.38 4.23; H15 -1.32 -2.57 3.92; C16 -1.64 0.47 3.26; H17 -1.61 1.57 3.16; H18 -1.57 0.10 2.22; C19 -2.97 0.04 3.89; H20 -3.09 -1.06 3.89; H21 -3.07 0.38 4.93; H22 -3.83 0.45 3.33; Cl23 1.85 0.18 3.11; Ta24 -1.18 -5.54 1.54; C25 -3.31 -6.80 2.22; H26 -4.29 -6.32 2.37; H27 -2.76 -6.54 3.14; H28 -3.43 -7.90 2.23; C29 -0.72 -7.75 2.28; H30 -0.82 -7.30 3.29; H31 -1.41 -8.62 2.34; H32 0.31 -8.14 2.22; C33 1.02 -5.61 2.28; H34 0.62 -5.52 3.32; H35 1.54 -6.58 2.23; H36 1.81 -4.83 2.28; Cl37 -2.91 -3.97 2.34; Al(s) -0.77 -3.07 0.14; Ta(s) -1.05 -5.66 -1.15; Al(s) -1.19 -8.17 0.07; Al(s) 1.36 -4.93 0.06; Al(s) -3.49 -6.53 0.12"}}, "notes": ["Whatever has over nine atoms other than H is in a wider cell than the rest. Each energy is taken against its own cell's clean slab."], "run_times": ["a search for a fragment's poses with the learned potential PET-MAD (135 atoms): 1,273 s on 16 vCPUs (AMD EPYC).", "a search for a step's saddles with the learned potential PET-MAD (149 atoms): 11,781 s on 16 vCPUs (Intel Xeon).", "rev-vdW-DF2 search for a saddle and its ends in our DFT code, with the learned potential PET-MAD choosing the steps, 3 runs (149 atoms): 449 to 5,272 s each on 16 vCPUs (AMD EPYC, Intel Xeon).", "rev-vdW-DF2 relaxation of a slab in our DFT code (112 atoms): 74 s on 16 vCPUs (AMD EPYC).", "rev-vdW-DF2 single point on a slab in our DFT code, with a search for lower electronic states, 2 runs (112 atoms): 42 to 542 s each on 16 vCPUs (AMD EPYC, Intel Xeon).", "r²SCAN+rVV10 single point on a slab in our DFT code, with a search for lower electronic states, 2 runs (112 to 149 atoms): 346 to 738 s each on 16 vCPUs (AMD EPYC, Intel Xeon).", "optB88-vdW single point on a slab in our DFT code, with a search for lower electronic states, 2 runs (112 to 149 atoms): 213 to 254 s each on 16 vCPUs (Intel Xeon).", "RPBE single point on a slab in our DFT code, with a search for lower electronic states, 2 runs (112 to 149 atoms): 93 to 289 s each on 16 vCPUs (Intel Xeon).", "searches for saddles and their ends with a learned potential, and not DFT (149 atoms): 19 s on one shared H100.", "a run of our DFT code that needed more memory (149 atoms): 247 s on 16 vCPUs (AMD EPYC).", "rev-vdW-DF2 single point on a slab in our DFT code, with a search for lower electronic states (149 atoms): 661 s on 32 vCPUs (Intel Xeon).", "rev-vdW-DF2 force constants of an adsorbate by finite differences in our DFT code, 7 runs (149 atoms): 1,012 to 3,515 s each on 16 vCPUs (AMD EPYC, Intel Xeon)."]}